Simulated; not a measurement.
{"formula": "Sr4Ca2Bi5", "space_group": "Ibam", "property": "plasma frequency and Fermi velocity", "method": {"name": "r²SCAN+rVV10", "program": "The DFT code and BoltzTraP2 26.3.1", "known_error": "In our tests on 28 metals, its plasma frequencies missed the measured ones by 13% in the median and were mostly too high, most of all in the magnets Fe and FeSn, at 1.7 and 2.6 times the measured."}, "notes": ["BoltzTraP2 interpolated the bands from 2428 irreducible k-points. The sums over the Fermi surface are at 300 K, without spin–orbit coupling. The plasma frequency is Drude's, unscreened. All electrons are taken to have one mean free path λ, which isn't calculated. Correlations that make electrons heavier are left out."], "values": {"plasma_frequency_eV": 1.41, "rms_fermi_velocity_1e5_m_per_s": 2.79, "resistivity_times_mean_free_path_1e-16_ohm_m2": 78.7, "lowest_plasma_frequency_eV": 1.03, "highest_plasma_frequency_eV": 1.89, "resistivity_times_mean_free_path_along_best_axis_1e-16_ohm_m2": 46.9, "resistivity_times_mean_free_path_along_worst_axis_1e-16_ohm_m2": 134}, "structure": {"cell": {"a": 9.972, "b": 22.169, "c": 6.893}, "sites": [["Sr", "8j", 0.119, 0.1446, 0], ["Sr", "8j", 0.2338, 0.4462, 0], ["Ca", "8g", 0, 0.2979, 0.25], ["Bi", "4a", 0, 0, 0.25], ["Bi", "8j", 0.0804, 0.5844, 0], ["Bi", "8j", 0.1947, 0.7969, 0]], "relaxed_in": "r²SCAN+rVV10", "starting_structure": "a calculated one from the Alexandria database"}, "ground_state": {"method": "r²SCAN+rVV10", "program": "dft", "energy_above_hull_meV_per_atom": 62, "magnetic_order": "none"}, "notes_on_the_results": {"notes": ["The plasma frequency is 1.89 eV along c, 1.15 along b and 1.03 along a, with a root mean square of 1.41. On their own k-mesh, these sums have 0.34 states per eV and atom at the Fermi level.", "The resistivity times λ is 46.9 × 10⁻¹⁶ Ω m² along c, 107 along b and 134 along a, with a harmonic mean of 78.7."]}, "run_times": {"this_property": ["r²SCAN+rVV10 single point with band energies, 12 runs (22 atoms, 64 k-points): from 27 s (bands at 26 k-points) to 7.0 min (bands at 1,214 k-points) on 16 vCPUs, summing to 40 min.", "BoltzTraP2, band interpolation and Boltzmann transport, 6 runs (22 atoms, 9 bands): from 3 s (65 irreducible k-points) to 37 s (2,428 irreducible k-points) on 4 vCPUs, summing to 59 s.", "Together these used 11 vCPU-hours."]}}